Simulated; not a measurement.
{"formula": "ErBi2O4Br", "space_group": "P4/mmm", "property": "Seebeck coefficient against doping and temperature", "of": {"carriers": "holes"}, "method": {"name": "Boltzmann equation at a constant relaxation time, on r²SCAN's bands with spin–orbit coupling", "program": "VASP 6.6.1 and BoltzTraP2 26.3.1", "known_error": "In our only tests with gaps over 1 eV in r²SCAN, on three oxides and TiCoSb, whose gaps reach 2.2 eV, it fell short of all 14 measured coefficients, typically by a third."}, "notes": ["The bands are VASP's, with its own PAW files, since our DFT code can't give spin–orbit coupling with the PAW files that we made to hold 4f in the core. So their gap without the coupling can differ from the ground state's.", "BoltzTraP2 interpolated the bands from 194 k-points that symmetry leaves distinct, and misses further points near the edges by about 1 meV.", "Each mass is that of one parabolic band with as many holes and the same conductivity or Seebeck coefficient.", "The values without an axis are for grains of all orientations side by side.", "While one sign of carrier conducts, the coefficient depends on how the relaxation time changes with energy, and not on its length. The second set of values has scattering in proportion to the density of states, which in doped crystals missed measurements by more, nearly always falling short, and sometimes had the wrong sign.", "Doping only moves the Fermi level in the static crystal's bands, which is crude at 10²¹ per cm³. Phonon drag and polarons are left out, and whether the crystal can be so doped or so heated isn't calculated.", "The remaining notes are on the crystal's structure and ground state.", "Er is calculated as trivalent, with its 4f electrons held in the core, so their moment and levels are left out. Its PAW file is pslibrary's, regenerated with an added f projector that was set by agreement with VASP.", "The gap in r²SCAN is typically 20 to 30% too narrow, by our tests.", "With spin–orbit coupling a gap in r²SCAN is usually too narrow, so it needn't be nearer the real one than the gap without.", "The ground state's values with spin–orbit coupling are our DFT code's without it, plus the changes that VASP finds in r²SCAN, since our DFT code can't add it with our PAW files that hold 4f electrons in the core."], "caution": "Some of these results are doubtful; see the notes after them.", "values": {"net_doping_per_cm3": [1e+18, 1e+19, 1e+20, 1e+21], "seebeck_coefficient_microvolt_per_K": {"300 K": [578, 381, 195, 77], "600 K": [688, 490, 296, 133], "900 K": [747, 549, 352, 170]}, "seebeck_coefficient_with_scattering_by_density_of_states_microvolt_per_K": {"300 K": [516, 319, 138, 22], "600 K": [611, 413, 220, 69], "900 K": [674, 477, 282, 115]}, "seebeck_coefficient_by_axis_microvolt_per_K": {"a": {"300 K": [573, 376, 190, 76], "600 K": [684, 487, 294, 135], "900 K": [750, 552, 356, 177]}, "c": {"300 K": [586, 389, 203, 78], "600 K": [692, 494, 300, 129], "900 K": [742, 544, 347, 159]}}, "conductivity_over_relaxation_time_1e18_per_ohm_m_s": {"300 K": [0.029, 0.29, 2.8, 24], "600 K": [0.025, 0.25, 2.5, 22], "900 K": [0.022, 0.22, 2.2, 20]}, "conductivity_over_relaxation_time_by_axis_1e18_per_ohm_m_s": {"a": {"300 K": [0.026, 0.26, 2.5, 20], "600 K": [0.022, 0.22, 2.2, 19], "900 K": [0.02, 0.2, 1.9, 18]}, "c": {"300 K": [0.033, 0.33, 3.3, 31], "600 K": [0.031, 0.31, 3.1, 28], "900 K": [0.027, 0.27, 2.7, 24]}}, "undoped_seebeck_coefficient_microvolt_per_K": {"900 K": -538}, "undoped_seebeck_coefficient_with_scattering_by_density_of_states_microvolt_per_K": {"900 K": -921}, "undoped_seebeck_coefficient_by_axis_microvolt_per_K": {"a": {"900 K": -649}, "c": {"900 K": -181}}, "undoped_conductivity_over_relaxation_time_1e18_per_ohm_m_s": {"900 K": 0.00025}, "undoped_conductivity_over_relaxation_time_by_axis_1e18_per_ohm_m_s": {"a": {"900 K": 0.00029}, "c": {"900 K": 0.00018}}, "undoped_carriers_of_each_sign_per_cm3": {"900 K": 2400000000000000.0}, "fermi_level_below_the_valence_band_top_eV": {"300 K": [-0.11, -0.05, 0.02, 0.16], "600 K": [-0.28, -0.16, -0.03, 0.13], "900 K": [-0.48, -0.3, -0.12, 0.1]}, "conductivity_mass_in_electron_masses": {"300 K": [0.98, 0.98, 1.0, 1.2], "600 K": [1.1, 1.1, 1.1, 1.3], "900 K": [1.3, 1.3, 1.3, 1.4]}, "seebeck_mass_in_electron_masses": {"300 K": [1.9, 1.9, 2.0, 2.7], "600 K": [2.3, 2.3, 2.3, 2.6], "900 K": [2.4, 2.4, 2.4, 2.4]}, "highest_power_factor_over_relaxation_time_1e10_W_per_m_K2_s": {"300 K": 14, "600 K": 39, "900 K": 57}, "doping_at_that_power_factor_per_cm3": {"300 K": 1e+21, "600 K": 1e+21, "900 K": 1e+21}, "seebeck_coefficient_at_that_power_factor_microvolt_per_K": {"300 K": 77, "600 K": 135, "900 K": 170}, "with_a_coefficient_of_at_least_100_microvolt_per_K": {"highest_power_factor_over_relaxation_time_1e10_W_per_m_K2_s": {"300 K": 13}, "doping_at_that_power_factor_per_cm3": {"300 K": 5e+20}, "seebeck_coefficient_at_that_power_factor_microvolt_per_K": {"300 K": 101}}, "gap_of_these_bands_eV": 1.66}, "structure": {"cell": {"a": 3.858, "c": 9.241}, "sites": [["Er", "1a", 0, 0, 0], ["Bi", "2h", 0.5, 0.5, 0.2666], ["O", "4i", 0, 0.5, 0.1464], ["Br", "1b", 0, 0, 0.5]], "relaxed_in": "r²SCAN", "starting_structure": "a measured one from the Crystallography Open Database"}, "ground_state": {"method": "r²SCAN", "program": "our DFT code", "energy_above_hull_meV_per_atom": 0, "magnetic_order_without_4f_moments": "none"}, "notes_on_the_results": {"notes": ["The bands have a gap of 1.66 eV, against a gap of 1.84 eV without spin–orbit coupling. The 4f electrons of Er are held in the core. That leaves out their moments, which would scatter the carriers, and their levels, which may lie in the gap and trap them.", "Within 0.3 eV of their top, the valence bands have maxima at R (2 valleys). Valleys with a barrier of under 15 meV between them count as one.", "The undoped values hang on the gap, and the coefficient above all on the assumption that electrons and holes have the same relaxation time. At 900 K they hold only for a perfect crystal, since a real one's defects can outnumber so few carriers. At 900 K the coefficient can be tens of μV/K off, since the sums count no state over 18 kT from the Fermi level. At 300 and 600 K the gap is too wide for the sums to give them.", "The highest power factor is sought among the dopings of 10¹⁷ to 10²¹ per cm³ that give the coefficient the carriers' own sign, and leave the Fermi level within 0.5 eV of the gap. At 300 and 900 K it is still rising at one of those limits. At 300 K its coefficient is under 100 μV/K in size, so the carriers' own conduction of heat would leave a poor thermoelectric.", "The remaining notes are on the crystal's structure and ground state.", "The ground state's band edges weren't searched for again with spin–orbit coupling, so its gap with that may be too wide."]}, "run_times": {"this_property": ["VASP, r²SCAN single point, 2 runs (8 atoms): 44 s (32 k-points, light settings) and 92 s (144 k-points) on 4 vCPUs (AMD EPYC).", "VASP, r²SCAN single point with band energies (8 atoms, 72 k-points, bands at 77 k-points): 4.5 min on 4 vCPUs (AMD EPYC).", "VASP, r²SCAN+SOC single point with band energies, 3 runs (8 atoms, 72 k-points): from 7.1 min (bands at 40 k-points) to 17 min (bands at 150 k-points) on 16 vCPUs (AMD EPYC), summing to 32 min.", "BoltzTraP2, band interpolation and Boltzmann transport (8 atoms, 7 bands, 194 irreducible k-points): 5 s on 4 vCPUs (AMD EPYC).", "BoltzTraP2, band interpolation and search for valleys (8 atoms, 7 bands, 194 irreducible k-points): 3 s on 4 vCPUs (AMD EPYC).", "Together these used 9.0 vCPU-hours."]}}